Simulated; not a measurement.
{"property": "XPS core-level shifts at a defect", "host": "SiGe, ordered as zinc blende (the real alloy is random)", "formula": "SiGe", "space_group": "F-43m", "defect": "an interstitial O next to an interstitial O", "symbol": "O_i–O_i(0)", "charge": 0, "series": ["Core-level shifts of O in SiGe, ordered as zinc blende (the real alloy is random)", "Core-level shifts of the host's atoms around an interstitial guest next to an interstitial O in SiGe, ordered as zinc blende (the real alloy is random)"], "method": "Every value is calculated by DFT, and not measured, in the plane-wave PAW program VASP 6.6.1. The cell has 216 sites, on a lattice from r²SCAN in our DFT code, with one mean-value k-point, a cutoff of 410 eV, a finer grid for the density than usual and the PAW files Ge_GW, O and Si_GW. The start is the lowest state of this charge in an earlier search of many sites, shapes and spins, in r²SCAN and HSE06. Its relaxation is in the meta-GGA r²SCAN, as a closed shell. That state's bonds, charges and core levels are used to choose at most three atoms, within 5.5 Å of the defect. On that structure, r²SCAN, the screened hybrid HSE06 and the GGA PBEsol give each one's binding energy as the difference of two total energies (ΔSCF), without and with a whole core hole. Its electron leaves the cell, the valence electrons relax, and the atoms and the other core electrons are held. The hole has no spin, and there is no spin–orbit coupling. Such an energy holds a constant of the PAW file, so only its shift is given, from a reference in the same supercell. Our own code aligns each cell with the perfect one by its far atoms' core levels, and takes out the potential of a charged defect's images, as Kumagai and Oba's point charges (Phys. Rev. B 89, 195205) in the crystal's calculated static permittivity. Bader charges are from critic2, with the smooth valence density summed in the whole density's basins, so they can differ from all-electron ones. The warm-ups start from neutral atoms' density, which in a charged cell draws a harmless warning from VASP's mixer (BRMIX).", "definitions": "A positive shift is to a higher binding energy. It's that between two peaks of one sample, with one Fermi level, in the limit of few defects. A defect that moves the Fermi level also moves all the peaks together, which isn't counted. A charged defect's own potential is counted, with no screening by free carriers or by a nearby defect of the other sign. The initial-state part is from the Kohn–Sham core level in the ground state, and the screening part is the rest, which is negative where the electrons screen the hole better than at the reference. The final state is the one that an SCF with a closed shell reached, and there are no satellites, widths or intensities. Few atoms lie beside a dilute defect, so a shift doesn't show that its peak could be seen. A small v is a vacancy.", "lab_check": "This method missed its lab check, whose mark was a mean miss of 25%. On 36 shifts of a host's atom with one or two known bonds changed, r²SCAN's mean miss was 0.63 eV, or 56% of the measured shifts' mean size (59% in HSE06 and 52% in PBEsol). Of the 34 that were measured at 0.3 eV or more, it gave 33 the right sign and 1 almost no shift, but it gave the smaller shift of Si–H in silicon the wrong sign. All are lines of O, C, Si, Ge or As, so no metal's line was checked, and none was measured at a lone defect in a bulk crystal. They are of the same bond at a surface, at an interface or in a film, where its strain, screening and charge differ. Our shift was too large in 13 of the 14 where our defect was charged (mostly O–H), and too small in 15 of the 22 where it was neutral. On 6 shifts between two forms of a guest, mostly in heavily doped or implanted samples, r²SCAN's mean miss was 2.55 eV (89%), with every sign right. Most of that miss is from two shifts in SiO₂ between forms of opposite charge, which it made about 2.5 times too large.", "known_error": "In our tests in r²SCAN, a cell about twice as large moved 35 shifts at 16 charged defects by a mean 0.02 eV (1.5% of their mean size) and at most 0.08, and 12 shifts at 6 neutral ones by a mean 0.04 eV (6%) and at most 0.15, at a deep defect in silicon. A cutoff of 600 eV with harder PAW files for the light elements moved 20 shifts by a mean 0.01 eV (0.7%). Like atoms' core levels in the perfect cells differ by up to 0.04 eV, and mostly by under 0.01, so a shift of under 0.1 eV means little. Searching 61 defects again, with three times the random moves, found a lower state at 7 of their 183 stable charges (4%).", "notes": ["With one k-point, atoms that should be alike beside a deep defect in silicon can differ in their places and shifts, and the most shifted of them is the one given. This host's narrow gap probably gives it the same error.", "In our tests on a few gas molecules, the frozen core of this PAW file for Si made Si 2p shifts about 10% larger than all-electron ΔSCF's in PySCF with bonds to F or Cl, and about 20% with bonds to O."], "lines": [{"line": "O 1s", "atom": "O1", "which": "the defect's own O", "neighbours_in_r²SCAN": "1 Si at 1.61 Å and 1 Ge at 1.82 Å", "against": "the line of O_i(0) in the same crystal", "shift_eV": {"r²SCAN": 0.21, "HSE06": 0.22, "PBEsol": 0.19}, "agreement_between_methods": "The three methods agree on the sign. They span 0.03 eV, or 15% of their mean size.", "parts_in_r²SCAN_eV": {"initial_state": 0.21, "screening": 0.0}, "alignment_and_images_included_in_r²SCAN_eV": 0.01, "reference_sites_in_r²SCAN": [{"neighbours": "1 Si at 1.61 Å and 1 Ge at 1.80 Å"}]}, {"line": "O 1s", "atom": "O2", "which": "the defect's own O", "neighbours_in_r²SCAN": "1 Si at 1.62 Å and 1 Ge at 1.84 Å", "against": "the line of O_i(0) in the same crystal", "shift_eV": {"r²SCAN": -0.05, "HSE06": -0.04, "PBEsol": -0.02}, "agreement_between_methods": "The three methods agree that it's within 0.1 eV of zero. They span 0.03 eV.", "parts_in_r²SCAN_eV": {"initial_state": -0.03, "screening": -0.02}, "alignment_and_images_included_in_r²SCAN_eV": 0.01, "reference_sites_in_r²SCAN": [{"neighbours": "1 Si at 1.61 Å and 1 Ge at 1.80 Å"}]}, {"line": "Si 2p", "atom": "Si3", "which": "the Si whose bonds the defect changes most, or one of several such, which is on or near a site of its own, 1.6 Å from the nearest part of the defect", "neighbours_in_r²SCAN": "2 O at 1.61 to 1.62 Å and 2 Ge at 2.35 Å", "against": "the line of Si in the perfect crystal", "agreement_between_methods": "The three methods agree on the sign. They span 0.12 eV, or 20% of their mean size.", "parts_in_r²SCAN_eV": {"initial_state": -0.04, "screening": 0.71}, "alignment_and_images_included_in_r²SCAN_eV": 0.03, "reference_sites_in_r²SCAN": [{"neighbours": "4 Ge at 2.40 Å", "Bader_charge_e": 0.35}]}], "structure_in_r²SCAN": {"shape": "One O lies between the sites, with 1 Si at 1.61 Å and 1 Ge at 1.82 Å. One O lies between the sites, with 1 Si at 1.62 Å and 1 Ge at 1.84 Å. Those two atoms are 2.53 Å apart. Of the host's other atoms, these have drawn apart: Ge–Si from 2.40 to 3.13 Å.", "largest_force_eV_per_Å": 0.04, "triplet_above_the_closed_shell_at_this_structure_and_k_point_eV": 1.15, "nearest_and_most_shifted_atoms": {"columns": "atom, x, y and z (Å from the defect's middle), and initial-state shift (eV; Ge 2p, O 1s and Si 2p) from its own site in the perfect crystal, or for one of the defect's own atoms from its reference. The initial-state shifts of Ge are rough here, with the d shell frozen, which has moved them by up to 0.6 eV, or more than their size", "rows": ["O1 -0.611 -0.785 -0.779 +0.21", "O2 0.611 0.785 0.779 -0.03", "Si3 0.879 -0.351 -0.339 -0.04", "Ge4 -1.201 -2.006 -1.994 +0.16", "Ge5 -1.075 1.302 1.315 +0.09", "Si6 0.444 2.581 2.595 -0.17", "Ge7 2.017 0.978 -1.912 -0.36", "Ge8 2.013 -1.925 0.992 -0.37", "Si9 -2.407 -0.424 -3.290 -0.08", "Si10 -2.405 -3.301 -0.411 -0.08", "Ge11 1.843 3.751 1.016 +0.01", "Ge12 1.843 1.000 3.765 +0.00", "Si13 3.250 2.370 -0.394 -0.01", "Si14 3.250 -0.409 2.383 -0.01", "Si15 -2.317 2.384 -0.410 -0.02", "Si16 -2.311 -0.426 2.394 -0.01", "Ge17 -0.943 3.915 3.930 -0.25", "Ge18 -0.911 -4.568 -4.553 +0.08"]}, "references": {"O_i(0)": "One O lies between the sites, with 1 Si at 1.61 Å and 1 Ge at 1.80 Å. Of the host's other atoms, these have drawn apart: Ge–Si from 2.40 to 3.29 Å."}, "primitive_cell_Å": ["2.7734 -2.7734 0.0000", "-2.7734 0.0000 -2.7734", "2.7734 2.7734 0.0000"], "supercell_matrix": [[3, 6, 3], [3, 0, 3], [3, 0, -3]], "nearest_image_Å": 16.6}, "run_times": ["r²SCAN relaxation in VASP, with core levels and a triplet's single point, 2 runs (217 to 218 atoms): 3,457 to 4,274 s each on 16 vCPUs (AMD EPYC).", "r²SCAN relaxation of the perfect cell in VASP, with core levels (216 atoms): 697 s on 16 vCPUs (AMD EPYC).", "r²SCAN single point in VASP, and its Bader charges in critic2, 3 runs (216 to 218 atoms): 859 to 1,444 s each on 16 vCPUs (AMD EPYC, Intel Xeon).", "r²SCAN single points without a core hole and with each, in VASP, from a semilocal warm-up, 4 runs (216 to 218 atoms): 925 to 4,165 s each on 16 vCPUs (AMD EPYC, Intel Xeon).", "HSE06 single point without a core hole, in VASP, from a semilocal warm-up, 4 runs (216 to 218 atoms): 1,631 to 3,398 s each on 16 vCPUs (AMD EPYC, Intel Xeon).", "HSE06 single point with a core hole, in VASP, from a semilocal warm-up, 6 runs (216 to 218 atoms): 1,538 to 2,031 s each on 16 vCPUs (AMD EPYC).", "PBEsol single points without a core hole and with each, in VASP, from a semilocal warm-up, 4 runs (216 to 218 atoms): 280 to 2,230 s each on 16 vCPUs (AMD EPYC, Intel Xeon).", "PBEsol single point without a core hole, in VASP, from a semilocal warm-up (216 atoms): 227 s on 16 vCPUs (Intel Xeon)."]}